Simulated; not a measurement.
{"film": "amorphous In–Ga oxide (In:Ga = 1:1)", "defect": "two H in an oxygen vacancy", "method": "Plane-wave PAW DFT in VASP 6.6.1, with the potentials In_d, Ga_d_GW, Zn, O and H, at 450 eV, in a periodic amorphous cell of about 72 metal atoms, made self-consistent at the one k-point (¼, ¼, ¼). Each run begins with a rough one in PBEsol, which in a charged cell gives a BRMIX warning, as it starts from neutral atoms. Every run is a single point at a structure that r²SCAN relaxed in our DFT code, in a cell that a learned potential had quenched. A defect's structure is a minimum from a search about one site. It needn't be the lowest there, nor its charge the stable one. The cell has one defect for about 100 O, and a uniform background cancels any charge. Its O are matched to the perfect film's by the least movement, which also names any vacant site, and a distance from the defect is from the nearest of that site and its H. r²SCAN and LAK are meta-GGAs, and HSE06 is a screened hybrid. A quadrupole coupling, as NMR sees it, is C_Q = eQV_zz/h, where V_zz is the largest principal value in size of the electric field gradient at the nucleus, with the atoms at rest and no spin. η is that tensor's asymmetry, from 0 to 1, and near 1 the sign of C_Q means little. Q is 2.85783 for ²H, −25.58 for ¹⁷O, 772 for ¹¹⁵In, 107 for ⁷¹Ga and 122 for ⁶⁷Zn, in mb (Pyykkö, Mol. Phys. 116, 1328, 2018), the last good to 8%. The cores are frozen, so their polarisation is left out. The atoms described are any H, any hydroxyl's O, the nearest metal to any H on metal and, where electrons are trapped, the nearby metal or pair of metals whose spheres gain most s electrons in r²SCAN. Beside an H, those must also match the metals that hold the electrons in our DFT code. If that leaves no O or no metal, the most changed one is added, which is that within 4 Å whose 1s level the defect moves most, up or down. In, Ga and Zn count as bonded to O within 2.65, 2.35 and 2.5 Å, and to H within 2.45, 2.2 and 2.25, and H to O within 1.3.", "film's_making": "The film is modelled by 8 cubic, periodic and stoichiometric cells of 180 atoms, with no surface and no hydrogen of their own. A learned potential cooled each from a melt, at 10 K/ps from 1,900 to 700 K, at no pressure. r²SCAN relaxed the cells to zero pressure, though a cube keeps a shear stress of about 1 GPa, and aged them: it put a vacancy (neutral, and +2) or a proton at each O, or a hydride beside each metal atom, relaxed, undid that and relaxed again, and kept any form that was over 0.04 eV lower with no O–O or metal–metal bond. A wider search can still find lower ones. A sputtered or ALD film isn't made so, and its structure may differ.", "known_errors": "Against PySCF's r²SCAN with all electrons in 11 small molecules, the gradients at In, Ga and Zn were on average 10 to 12% too small with the usual potentials, and 2 to 4% with semicore ones, which free the next s and p shells. With either they were about 4% too small at O, and 3% too large at H. In four cells of amorphous InGaZnO₄, semicore potentials raised In's by 10%, Ga's by 9% and Zn's by 4%. No value here is corrected for that. In five defects' cells with the usual potentials, a cutoff of 600 eV or four k-points moved an element's in r²SCAN by under 1% on average. No larger cell was tried, and no second code has repeated a film.", "lab_check": "Against seven measured couplings of Zn, Ga and O in crystalline oxides and hydroxides, r²SCAN's median miss was 20%, which misses our bar of 15%, LAK's 20% and HSE06's 18%. r²SCAN's were 20 to 26% too small at three Ga, 43% at the one Zn, and up to 17% too large at three O. With semicore potentials, which we tried afterwards, its median miss was 18%. We found none at In or H, or in a film.", "series": "Quadrupole couplings: pairs of H in oxygen vacancies in amorphous In–Ga oxide (In:Ga = 1:1)", "cell": {"name": "cell 6, site 79", "atoms_with_no_defect": "In36 Ga36 O108", "side_Å": 13.23, "film's_density_g/cm³": 6.02}, "charge": "+2", "hydrogen_is": "one H on metal and a hydroxyl", "metals_about_the_vacant_site_in_the_perfect_film": "In3Ga", "atoms_within_4_Å_of_the_defect_or_described_below,_by_their_numbers_in_this_cell,_xyz_in_Å": "the vacant site: -0.43 -0.12 0.31; H 179: 0.00 0.00 0.00; H 180: -1.59 0.29 1.83; O 168: -2.49 0.55 1.50; O 117: -0.08 -0.30 2.50; In 15: 0.03 -1.20 -1.33; In 8: 1.18 0.92 1.35; Ga 46: -3.43 0.91 3.14; Ga 62: -0.59 -2.00 1.75; O 116: -1.25 -2.48 -0.02; O 150: -2.24 -2.05 2.51; O 137: 2.10 1.57 -0.48; In 29: -2.43 1.66 -0.33; O 119: -0.85 2.17 -1.60; O 132: -2.13 1.17 4.48; In 34: -0.48 -0.05 4.66; O 129: 0.31 2.81 1.27; O 158: -1.22 -0.97 -2.90; O 95: 1.40 -2.76 -1.22; O 165: 1.55 -0.64 -2.88; O 174: -3.77 2.69 3.05; In 28: 0.82 3.32 -0.83; O 163: 0.91 -2.98 1.89; O 122: -2.63 3.47 0.58; In 35: -3.58 -2.65 0.99; O 166: 3.53 -0.87 -0.67; O 153: -3.62 0.53 -1.53; O 92: -4.76 -0.04 3.87; O 128: -5.19 -1.00 1.20; Ga 55: 2.76 -1.85 -2.02; O 74: 2.90 1.21 2.44", "nuclei": [{"nucleus": "²H of atom 179", "is": "an H on metal", "neighbours_(and_how_many_O_each_metal_has)": "In at 1.79 Å (4 O), In at 2.01 Å (4 O); nearest O at 2.52 and 2.67 Å", "C_Q_MHz": {"r²SCAN": 0.067, "LAK": 0.07, "HSE06": 0.068}, "η": {"r²SCAN": 0.14, "LAK": 0.13, "HSE06": 0.16}}, {"nucleus": "²H of atom 180", "is": "a hydroxyl's H", "neighbours_(and_how_many_O_each_metal_has)": "nearest O at 0.987 and 1.76 Å; its O has Ga at 1.92 Å (4 O), In at 2.15 Å (4 O)", "C_Q_MHz": {"r²SCAN": 0.222, "LAK": 0.221, "HSE06": 0.222}, "η": {"r²SCAN": 0.11, "LAK": 0.12, "HSE06": 0.11}}, {"nucleus": "¹⁷O of atom 168", "is": "a hydroxyl's O", "neighbours_(and_how_many_O_each_metal_has)": "Ga at 1.92 Å (4 O), In at 2.15 Å (4 O); H at 0.987 Å", "from_the_defect_Å": 0.99, "in_the_perfect_film": "Ga at 1.90 Å (4 O), In at 2.11 Å (5 O), In at 2.22 Å (6 O), Ga at 2.34 Å (6 O)", "moved_from_there_Å": 0.99, "in_the_perfect_film_in_r²SCAN": {"C_Q_MHz": 4.51, "η": 0.59}, "C_Q_MHz": {"r²SCAN": 7.36, "LAK": 7.2, "HSE06": 7.53}, "η": {"r²SCAN": 0.31, "LAK": 0.4, "HSE06": 0.29}}, {"nucleus": "¹¹⁵In of atom 15", "is": "the nearest metal to an H on metal", "neighbours": "O at 2.02, 2.08, 2.23 and 2.24 Å; H at 1.79 Å; nearest metal Ga at 2.89 Å", "from_the_defect_Å": 1.79, "in_the_perfect_film": "O at 2.02, 2.06, 2.09, 2.23 and 2.27 Å; nearest metal Ga at 2.92 Å", "moved_from_there_Å": 0.16, "in_the_perfect_film_in_r²SCAN": {"C_Q_MHz": 272, "η": 0.6}, "C_Q_MHz": {"r²SCAN": 227, "LAK": 225, "HSE06": 237}, "η": {"r²SCAN": 0.57, "LAK": 0.56, "HSE06": 0.58}}], "other_atoms_within_4_Å": {"columns": "the atom (and its neighbours), its distance from the defect in Å, C_Q in MHz in the perfect film in r²SCAN, the same here in r²SCAN, LAK and HSE06, and η here in r²SCAN", "rows": ["O 117 (In2Ga) 1.76 4.35 4.82 4.48 5.06 0.02", "In 8 (4 O and 1 H, was 5 O) 2.01 232 176 174 186 0.71", "Ga 46 (4 O) 2.34 16.6 -20.6 -20.6 -21.4 0.35", "Ga 62 (4 O, was 5 O) 2.37 -13.2 -31.3 -31.4 -32.4 0.87", "O 116 (In2Ga2) 2.52 -2.29 -3.05 -2.94 -3.14 0.71", "O 150 (In2Ga) 2.52 -2.17 3.59 3.44 3.73 0.54", "O 137 (In2Ga) 2.67 4.66 4.97 4.61 5.18 0.58", "In 29 (4 O, was 5 O) 2.69 -180 313 311 329 0.89", "O 119 (In2Ga) 2.83 5.14 5.25 4.88 5.47 0.51", "O 132 (In3Ga, was In2Ga) 2.85 3.29 2.50 2.24 2.68 0.33", "In 34 (5 O) 3.06 -86 171 169 179 0.87", "O 129 (In2Ga) 3.10 4.56 4.67 4.37 4.86 0.59", "O 158 (In3) 3.29 4.47 5.02 4.61 5.29 0.44", "O 95 (In2Ga) 3.33 4.95 4.80 4.36 5.05 0.07", "O 165 (In3Ga) 3.33 2.58 -2.36 -2.18 -2.53 0.81", "O 174 (InGa2) 3.46 4.02 4.30 3.94 4.51 0.50", "In 28 (6 O) 3.52 -83 -98 -97 -104 0.16", "O 163 (In2Ga) 3.54 -3.09 4.14 -3.82 4.39 0.98", "O 122 (InGa2) 3.58 5.07 5.00 4.65 5.20 0.46", "In 35 (6 O) 3.64 336 -298 -296 -313 0.45", "O 166 (InGa2) 3.70 4.11 4.10 3.76 4.33 0.35", "O 153 (InGa2, was InGa3) 3.75 3.73 4.49 4.26 4.66 0.52", "O 92 (Ga3) 3.78 5.17 5.30 4.93 5.49 0.64", "O 128 (InGa2, was In2Ga2) 3.87 -3.86 5.32 5.03 5.51 0.59", "Ga 55 (4 O) 3.89 -26.1 -27.6 -27.5 -28.8 0.65", "O 74 (InGa2) 3.98 5.54 5.76 5.34 6.02 0.20"]}, "run_times": ["r²SCAN ground state, with core levels and field gradients, in VASP, 2 runs (180 to 181 atoms): 664 to 713 s each on 16 vCPUs (AMD EPYC).", "LAK ground state, with core levels and field gradients, in VASP (181 atoms): 780 s on 16 vCPUs (AMD EPYC).", "HSE06 ground state, with core levels and field gradients, in VASP (181 atoms): 3,608 s on 16 vCPUs (AMD EPYC)."]}